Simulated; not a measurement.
{"formula": "Y6Rh2Au", "space_group": "Immm", "property": "Mössbauer parameters", "of": {"nucleus": "197Au"}, "method": {"name": "r²SCAN", "program": "dft", "known_error": "Those of linear gold(I) were 11 to 38% too small, and those of square-planar gold(III) up to 1.9 mm/s off, most of all where the measured one is near zero. These runs use the DFT code's usual PAW data, as the ground state did."}, "notes": ["The hyperfine field rests on the calculated magnetic order, leaves out its orbital and dipolar parts, which can be as large, and isn't given as a value. It has hardly been tested at this nucleus, and may be several times off.", "Spin–orbit coupling is left out, which can move the gradients at and beside Au. In our tests it moved some heavy elements' by next to nothing, and Bi's in Bi₂Se₃ by over half.", "The gradients are those of the magnetic state, whose order, uneven filling of the orbitals or slight distortion can give a site a gradient or an asymmetry that the structure's symmetry forbids.", "The line was fitted to shifts from −1.47 to +2.45 mm/s, so one outside that range may be further off."], "caution": "The crystal's structure or ground state is in some doubt; see the notes after the results.", "values": {"sites": {"Au1": {"isomer_shift_mm_per_s": null, "quadrupole_splitting_mm_per_s": -0.89, "Vzz_1e21_V_per_m2": -7.93, "asymmetry": 0.63, "Vzz_axis": "along c", "contact_hyperfine_field_T": null}, "Au2": {"isomer_shift_mm_per_s": null, "quadrupole_splitting_mm_per_s": -0.63, "Vzz_1e21_V_per_m2": -5.9, "asymmetry": 0.02, "Vzz_axis": "along a", "contact_hyperfine_field_T": null}}}, "structure": {"cell": {"a": 9.333, "b": 9.607, "c": 10.144}, "sites": [["Y", "8l", 0, 0.3091, 0.2414], ["Y", "8m", 0.1914, 0, 0.1691], ["Y", "8n", 0.28, 0.3223, 0], ["Rh", "4g", 0, 0.1651, 0], ["Rh", "4i", 0, 0, 0.3709], ["Au", "2b", 0, 0.5, 0.5], ["Au", "2d", 0.5, 0, 0.5]], "relaxed_in": "r²SCAN", "starting_structure": "a calculated one from the Alexandria database"}, "ground_state": {"method": "r²SCAN", "program": "dft", "energy_above_hull_meV_per_atom": 48, "magnetic_order": "ferromagnetic", "kind_of_order_is_decided_in_this_method": false}, "notes_on_the_results": {"notes": ["The parameters are for atoms at rest. Velocities are for the γ ray of 77.3 keV. The splitting has the sign of eQVzz, for the ground level's tabulated quadrupole moment Q of +547 mb (Stone, IAEA, INDC(NDS)-0833, 2021). A site's number counts its element's sites in the structure's order.", "At Au1 the isomer shift comes out as +4.14 mm/s.", "At Au1 the calculation gives a contact hyperfine field of −2.5 T, counted as positive along the crystal's net spin moment.", "At Au2 the isomer shift comes out as +5.61 mm/s.", "At Au2 the calculation gives a contact hyperfine field of +4.2 T, counted as positive along the crystal's net spin moment.", "By Löwdin's projections in the DFT code, Au1's d orbitals hold 9.57 electrons, and dxy + dx²−y² − (dxz + dyz)/2 − dz² is +0.03, with z along the axis of Vzz; Au2's d orbitals hold 9.55 electrons, and dxy + dx²−y² − (dxz + dyz)/2 − dz² is −0.01, with z along the axis of Vzz. These counts move charge from anions to cations, so they compare only between sites with like neighbours, and to about 0.03 electron. A positive imbalance makes Vzz more positive, but uneven p orbitals, which aren't counted, often outweigh it.", "The isomer shift is against a source in Pt, from the density at the nucleus by a straight line that is fitted to the measured shifts of 12 sites. It misses those by nearly a fifth of their range, so the shift isn't given as a value.", "The remaining notes are on the crystal's structure and ground state.", "DFT often gives a metal weak moments that the real one lacks, so this one's may not be real."]}, "run_times": {"this_property": ["r²SCAN single point with electric field gradients (18 atoms, 500 k-points, spin-polarised): 2.5 min on 16 vCPUs (Intel Xeon).", "r²SCAN single point with electric field gradients on a coarser k-mesh as a check (18 atoms, 192 k-points, spin-polarised): 2.5 min on 16 vCPUs (Intel Xeon).", "r²SCAN single point (18 atoms, 192 k-points, spin-polarised): 42 s on 16 vCPUs (AMD EPYC).", "Together these used 90 vCPU-minutes."]}}